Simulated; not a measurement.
{"formula": "FeBO3", "space_group": "R-3c", "property": "relaxed structure and ground state", "method": {"name": "r²SCAN+rVV10", "program": "dft", "in_general": "The crystal is relaxed with density functional theory in a plane-wave PAW code, using r²SCAN+rVV10, with spin. That is r²SCAN, a meta-GGA functional, with the nonlocal rVV10 term for dispersion forces. DFT starts from a learned potential's guess (PET-MAD or PET-OMat) where that lies near the starting structure, and from the starting structure too where the guess goes far. A few collinear magnetic orders are tried wherever a moment survives, and the relaxation keeps the starting symmetry unless such an order lowers it. All this is at 0 K, for perfectly ordered crystals, without zero-point energy, spin–orbit coupling or a Hubbard U."}, "structure": {"cell": {"a": 4.617, "c": 14.412}, "sites": [["Fe", "6b", 0, 0, 0], ["B", "6a", 0, 0, 0.25], ["O", "18e", 0.2983, 0, 0.25]], "relaxed_in": "r²SCAN+rVV10", "starting_structure": "a measured one from the Crystallography Open Database", "before_relaxation": {"space_group": "R-3c", "cell": {"a": 4.626, "c": 14.493}, "sites": [["Fe", "6b", 0, 0, 0], ["B", "6a", 0, 0, 0.25], ["O", "18e", 0.2981, 0, 0.25]]}}, "values": {"volume_Å3_per_atom": 8.87, "density_g_per_cm3": 4.29, "formation_energy_eV_per_atom": -2.161, "cohesive_energy_eV_per_atom": 6.12, "band_gap_eV": 1.78, "least_direct_gap_eV": 1.78, "magnetic_order": "antiferromagnetic", "net_spin_moment_μB_per_formula_unit": 0.0, "largest_atomic_spin_moment_μB": 3.93}, "measured": ["Measured at an unlisted temperature: a = 4.626 Å and c = 14.493 Å (Diehl, Solid State Communications, 1975; COD 1511131). The relaxed volume is 0.9% smaller. In the measured cell, the relaxed fractional coordinates put every atom within 0.01 Å of its measured place."], "notes_on_the_results": {"notes": ["Relaxed FeBO₃: space group R-3c, 10 atoms in the primitive cell, 8.87 Å³ per atom, 4.29 g/cm³", "Neighbours: Fe has 6 O at 2.02 Å [FeO₆ octahedron]. B has 3 O at 1.38 Å. O has 1 B at 1.38 Å and 2 Fe at 2.02 Å. The shortest Fe–Fe distance is 3.59 Å.", "Formation energy: −2.161 eV per atom, from ferromagnetic bcc Fe (space group Im-3m), α-rhombohedral B (space group R-3m) and O₂ molecules.", "Magnetism: antiferromagnetic, with no net moment. Spins are opposed in all of the Fe–Fe pairs at 3.59 Å and in none at 4.62 Å. The spins form alternating (001) layers, 2.4 Å apart. The moments within atomic spheres, whose radii are about 0.4 of each atom's shortest bond and so grow with it, are Fe ±3.93 μB.", "This is the lowest state found from seven collinear starts. On the structure relaxed from parallel spins, rougher runs with fewer k-points give the states these energies in meV per Fe, by the share of Fe–Fe pairs that are opposed: this order (all at 3.60 Å and none at 4.64 Å), −166; 2/3 at 3.60 Å and 2/3 at 4.64 Å, −111; half at 3.60 Å and 2/3 at 4.64 Å, −94; half at 3.60 Å and none at 4.64 Å, −89; parallel, 0. With each relaxed and with the full k-points, this state lies 170 meV per Fe below parallel spins. The list leaves out further states, from −70 up.", "Band gap (r²SCAN+rVV10): 1.78 eV, direct, at the zone-boundary point k = (0.5, 0, 0.5). Here k is in the reciprocal axes of the conventional cell."]}, "run_times": {"this_calculation": ["r²SCAN+rVV10 single point, 8 runs: from 4 s (10 atoms, 162 k-points, light settings) to 31 s (10 atoms, 448 k-points, spin-polarised) on 4 vCPUs, summing to 95 s.", "r²SCAN+rVV10 single point, 4 runs (spin-polarised): from 4 s to 13 s (both of those: 20 atoms, 100 k-points, light settings) on 16 vCPUs (AMD EPYC), summing to 31 s.", "r²SCAN+rVV10 relaxation, 2 runs (10 atoms, spin-polarised, 6 steps): 4 s (100 k-points) and 9 s (200 k-points) on 16 vCPUs (AMD EPYC).", "r²SCAN+rVV10 single point with band energies, 2 runs (10 atoms, 448 k-points, spin-polarised): 6 s (bands at 139 k-points) and 10 s (bands at 48 k-points) on 16 vCPUs (AMD EPYC).", "Together these used 22 vCPU-minutes."]}}